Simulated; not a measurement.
{"formula": "WAl12", "space_group": "Im-3", "property": "surface energy and work function", "of": {"face": "(1 1 0)", "termination": "half a plane of Al, with 2 Al at 1.06 Å and 2 Al at 1.70 Å beneath it as cut"}, "method": {"name": "r²SCAN on a slab", "program": "dft", "known_error": "In our r²SCAN tests, work functions were 0.2 eV too low on average and up to 0.7 (37 faces of 16 crystals), and five elements' mean surface energies within 21% of measurement; compounds' are untested."}, "notes": ["The surface stress is rough: in our test on one face of a metal, it went from 0.8 to 1.9 N/m with the mesh and the thickness.", "The cut leaves half of one plane on each side, and a face that ends in a whole plane can have very different values.", "The cut breaks 39.8 Al–Al (2.77 to 2.90 Å) and 5.0 W–Al (2.71 Å) bonds per nm², for the two new faces together.", "The slab is bare and stoichiometric. A learned potential (PET-OMat) chose its cut and starting positions, from which r²SCAN relaxed it. A reconstruction may have been missed, and no other thickness was tried.", "The values leave out spin–orbit coupling."], "values": {"surface_energy_J_per_m2": 1.18, "work_function_eV": 4.02, "tensile_surface_stress_averaged_over_directions_N_per_m": -0.4, "outer_atoms_move_out_from_slab_middle_A": {"Al": -0.42}}, "structure": {"cell": {"a": 7.539}, "sites": [["W", "2a", 0, 0, 0], ["Al", "24g", 0, 0.1869, 0.3075]], "relaxed_in": "r²SCAN", "starting_structure": "a calculated one from the Materials Project", "slab": {"atoms": 26, "thickness_A": 10.7, "surface_cell": {"a": 6.53, "b": 6.53, "gamma": 109.5}}}, "ground_state": {"method": "r²SCAN", "program": "dft", "energy_above_hull_meV_per_atom": 17, "magnetic_order": "none"}, "notes_on_the_results": {"notes": ["Another cut of this face gives 1.32 J/m², as the mean of its two sides."]}, "run_times": {"this_property": ["The learned potential PET-OMat, screening and relaxations of candidate slabs, 4 runs: from 32 s (at most 112 atoms, 1 face) to 3.0 min (at most 112 atoms, 8 faces) on 16 vCPUs, summing to 6.1 min.", "r²SCAN relaxation in a fixed cell, 5 runs (cell with vacuum): from 24 s (26 atoms, 36 k-points, 5 steps) to 24 min (52 atoms, 24 k-points, 18 steps) on 16 vCPUs (AMD EPYC), summing to 28 min.", "r²SCAN single point, 8 runs: from 9 s (26 atoms, 81 k-points, cell with vacuum) to 58 s (52 atoms, 54 k-points, cell with vacuum) on 16 vCPUs, summing to 3.8 min.", "Together these used 10 vCPU-hours.", "These runs were for 5 cuts of its faces together."]}}